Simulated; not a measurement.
{"formula": "KSr2SbBr8", "space_group": "P2/m", "property": "relaxed structure and formation energy", "method": {"name": "r²SCAN+rVV10", "program": "dft"}, "notes": ["A learned potential took the relaxation's first steps, and DFT finished it. No distortion of lower symmetry was looked for, except any that an order of spins or orbitals brings, so the crystal may be unstable against one.", "The values with spin–orbit coupling rest on a further run, with no atom moved. All the others leave it out.", "The hull is built from a list of measured and predicted phases of these elements, in the same method. Most of those were relaxed by a learned potential and then loosely by DFT, which in a few left the potential's cell as it was.", "A label such as Br1 counts that element's sites, in the structure's order.", "Our list of phases has no other structure of this formula, so none was compared.", "The gap of a halide in r²SCAN+rVV10 is typically 25 to 35% too narrow, by our tests.", "With spin–orbit coupling a gap in r²SCAN+rVV10 is usually too narrow, so it needn't be nearer the real one than the gap without."], "structure": {"cell": {"a": 6.751, "b": 9.226, "c": 6.986, "beta": 90.24}, "sites": [["K", "1a", 0, 0, 0], ["Sr", "2l", 0.5, 0.249, 0.5], ["Sb", "1b", 0, 0.5, 0], ["Br", "2m", 0.2538, 0, 0.3701], ["Br", "2n", 0.2356, 0.5, 0.3419], ["Br", "4o", 0.2458, 0.2814, 0.8584]], "relaxed_in": "r²SCAN+rVV10", "before_relaxation": {"source": "a calculated one from the Alexandria database", "space_group": "P2/m", "cell": {"a": 6.901, "b": 9.427, "c": 7.162, "beta": 90.08}, "sites": [["K", "1a", 0, 0, 0], ["Sr", "2l", 0.5, 0.2486, 0.5], ["Sb", "1b", 0, 0.5, 0], ["Br", "2m", 0.2692, 0, 0.3587], ["Br", "2n", 0.2474, 0.5, 0.3285], ["Br", "4o", 0.2336, 0.2841, 0.8464]]}}, "values": {"formation_energy_eV_per_atom": -1.701, "energy_above_hull_meV_per_atom": 76, "cohesive_energy_eV_per_atom": 3.32, "band_gap_eV": 2.79, "gap_is_direct": true, "least_direct_gap_eV": 2.79, "density_g_per_cm3": 3.72, "volume_Å3_per_atom": 36.26, "magnetic_order": "none", "formation_energy_with_spin_orbit_eV_per_atom": -1.696, "band_gap_with_spin_orbit_eV": 2.68, "least_direct_gap_with_spin_orbit_eV": 2.68, "dimensions_of_bonding": 3, "is_polar": false, "nearest_neighbours_Å": {"Sb–Br": 2.8, "Sr–Br": 2.98, "K–Br": 3.1}, "neighbours": {"K": "6 Br (2 at 3.10 and 4 at 3.24 Å) [KBr₆ octahedron, angles 73 to 107°]", "Sr": "6 Br (2 at 2.98, 2 at 3.06 and 2 at 3.12 Å) [SrBr₆ octahedron, angles 79 to 98°]", "Sb": "6 Br (4 at 2.80 and 2 at 2.86 Å) [SbBr₆ octahedron]", "Br1": "2 Sr at 2.98 Å and 1 K at 3.10 Å", "Br2": "1 Sb at 2.86 Å and 2 Sr at 3.12 Å", "Br3": "1 Sb at 2.80 Å, 1 Sr at 3.06 Å and 1 K at 3.24 Å"}, "lowest_mixture_of_other_formulas": [{"formula": "SrBr2", "space_group": "P4/n", "share_of_atoms": 0.5, "formation_energy_eV_per_atom": -2.424, "structure_is_from": "the Materials Project"}, {"formula": "K3Sb2Br9", "space_group": "P2_1/c", "share_of_atoms": 0.389, "formation_energy_eV_per_atom": -1.264, "structure_is_by_analogy": true}, {"formula": "SbBr3", "space_group": "Pnma", "share_of_atoms": 0.111, "formation_energy_eV_per_atom": -0.663, "structure_is_from": "the Materials Project"}], "energy_above_that_mixture_meV_per_atom": 76}, "notes_on_the_results": {"notes": ["Through its 6 Br, Sr shares edges with 2 Sr, and corners with 4 Sb. Through its 6 Br, Sb shares corners with 8 Sr. That count leaves out K.", "The formation energy is relative to bcc K, fcc Sr (ferromagnetic in r²SCAN+rVV10, unlike the real metal; the moments lower that metal by about 8 meV per Sr atom), rhombohedral Sb and solid Br₂.", "No moments survive from a start with parallel spins.", "The band gap is direct, at the zone-boundary point k = (0.5, 0.5, 0). Here k is in the reciprocal axes of the conventional cell."], "on_the_method": {"known_error": "On compounds with a large volume per atom in our tests, it missed measured formation enthalpies by 0.06 eV per atom and volumes by 1.7% on average. Its competing phases and elements may have used any of our builds. Put on one zero, their energies agreed within 0.13 meV per atom in nine of ten, but about one magnetic run in fifty ended in another state."}}, "run_times": {"relaxation_and_ground_state": ["The learned potential PET-MAD, first guess at the structure, which DFT may not use (12 atoms): 10 s on 4 vCPUs (AMD EPYC).", "r²SCAN+rVV10 single point, 2 runs (12 atoms): 11 s (16 k-points) and 20 s (24 k-points, spin-polarised) on 4 vCPUs (Intel Xeon).", "r²SCAN+rVV10 relaxation, 2 runs (12 atoms): 13 s (24 k-points, 6 steps) and 13 s (96 k-points, 2 steps) on 16 vCPUs (Intel Xeon).", "r²SCAN+rVV10 single point with band energies (12 atoms, 24 k-points, bands at 65 k-points): 16 s on 16 vCPUs (Intel Xeon).", "r²SCAN+rVV10 single point with band energies (12 atoms, 24 k-points, bands at 5 k-points): 12 s on 4 vCPUs (Intel Xeon).", "r²SCAN+rVV10+SOC single point with band energies, 2 runs (12 atoms, 16 k-points): 16 s (bands at 12 k-points) and 20 s (with a search for the band edges over many further k-points) on 16 vCPUs (Intel Xeon).", "Together these used 24 vCPU-minutes."]}}